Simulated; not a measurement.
{"formula": "Mg(NH3)(H5BN)2", "space_group": "P2_1/c", "property": "electric field gradients and quadrupole couplings", "method": {"name": "r²SCAN+rVV10", "program": "dft", "known_error": "In our tests on 74 crystals, 83 quadrupole couplings of various elements lay typically 10% from the measured ones, and within 25% four times in five, though small ones can be far off."}, "notes": ["The gradients are for atoms at rest. Vzz is the tensor's principal value of largest size. A coupling is the size of eQVzz/h, for the isotope's tabulated quadrupole moment Q (Stone, IAEA, INDC(NDS)-0833, 2021). A site's number counts its element's sites in the structure's order.", "Our tests had no ²H, and no ¹⁴N in a molecule. Where water or a CH₃, NH₃ or NH₄ group turns, a measured coupling is an average, and can be far smaller.", "The remaining notes are on the crystal's structure and ground state.", "The gap in r²SCAN+rVV10 is typically 20 to 30% too narrow, by our tests."], "caution": "Some of these results are doubtful; see the notes after them.", "values": {"sites": {"N1": {"Vzz_1e21_V_per_m2": -6.65, "asymmetry": 0.02, "isotope": "14N", "quadrupole_coupling_size_MHz": 3.29, "highest_NQR_line_MHz": 2.48}, "N2": {"Vzz_1e21_V_per_m2": -6.1, "asymmetry": 0.46, "isotope": "14N", "quadrupole_coupling_size_MHz": 3.01, "highest_NQR_line_MHz": 2.61}, "N3": {"Vzz_1e21_V_per_m2": -6.38, "asymmetry": 0.42, "isotope": "14N", "quadrupole_coupling_size_MHz": 3.15, "highest_NQR_line_MHz": 2.7}, "H1": {"Vzz_1e21_V_per_m2": 3.49, "asymmetry": 0.09, "isotope": "2H", "quadrupole_coupling_size_MHz": 0.241, "highest_NQR_line_MHz": 0.186}, "H2": {"Vzz_1e21_V_per_m2": 3.47, "asymmetry": 0.08, "isotope": "2H", "quadrupole_coupling_size_MHz": 0.24, "highest_NQR_line_MHz": 0.185}, "H3": {"Vzz_1e21_V_per_m2": 1.75, "asymmetry": 0.03, "isotope": "2H", "quadrupole_coupling_size_MHz": 0.121, "highest_NQR_line_MHz": 0.092}, "H4": {"Vzz_1e21_V_per_m2": 3.44, "asymmetry": 0.09, "isotope": "2H", "quadrupole_coupling_size_MHz": 0.238, "highest_NQR_line_MHz": 0.183}, "H5": {"Vzz_1e21_V_per_m2": 1.52, "asymmetry": 0.26, "isotope": "2H", "quadrupole_coupling_size_MHz": 0.105, "highest_NQR_line_MHz": 0.085}, "H6": {"Vzz_1e21_V_per_m2": 1.81, "asymmetry": 0.05, "isotope": "2H", "quadrupole_coupling_size_MHz": 0.125, "highest_NQR_line_MHz": 0.095}, "H7": {"Vzz_1e21_V_per_m2": 1.6, "asymmetry": 0.18, "isotope": "2H", "quadrupole_coupling_size_MHz": 0.11, "highest_NQR_line_MHz": 0.088}, "H8": {"Vzz_1e21_V_per_m2": 3.45, "asymmetry": 0.09, "isotope": "2H", "quadrupole_coupling_size_MHz": 0.239, "highest_NQR_line_MHz": 0.184}, "H9": {"Vzz_1e21_V_per_m2": 1.68, "asymmetry": 0.08, "isotope": "2H", "quadrupole_coupling_size_MHz": 0.116, "highest_NQR_line_MHz": 0.089}, "H10": {"Vzz_1e21_V_per_m2": 3.53, "asymmetry": 0.08, "isotope": "2H", "quadrupole_coupling_size_MHz": 0.244, "highest_NQR_line_MHz": 0.188}, "H11": {"Vzz_1e21_V_per_m2": 3.58, "asymmetry": 0.09, "isotope": "2H", "quadrupole_coupling_size_MHz": 0.247, "highest_NQR_line_MHz": 0.191}, "H12": {"Vzz_1e21_V_per_m2": 1.93, "asymmetry": 0.09, "isotope": "2H", "quadrupole_coupling_size_MHz": 0.133, "highest_NQR_line_MHz": 0.103}, "H13": {"Vzz_1e21_V_per_m2": 3.64, "asymmetry": 0.08, "isotope": "2H", "quadrupole_coupling_size_MHz": 0.252, "highest_NQR_line_MHz": 0.194}, "Mg": {"Vzz_1e21_V_per_m2": -1.4, "asymmetry": 0.94, "isotope": "25Mg", "quadrupole_coupling_size_MHz": 6.76, "highest_NQR_line_MHz": 1.81}, "B1": {"Vzz_1e21_V_per_m2": -0.61, "asymmetry": 0.71, "Vzz_axis": "towards a neighbouring H", "isotope": "11B", "quadrupole_coupling_size_MHz": 0.598, "highest_NQR_line_MHz": 0.323}, "B2": {"Vzz_1e21_V_per_m2": 0.72, "asymmetry": 0.81, "Vzz_axis": "at 77° to the line to its nearest atom, an H", "isotope": "11B", "quadrupole_coupling_size_MHz": 0.705, "highest_NQR_line_MHz": 0.389}}}, "structure": {"cell": {"a": 7.816, "b": 8.923, "c": 8.526, "beta": 95.29}, "sites": [["N", "4e", 0.0322, 0.0038, 0.2164], ["N", "4e", 0.3311, 0.6081, 0.9724], ["N", "4e", 0.414, 0.1241, 0.165], ["H", "4e", -0.0023, 0.0802, 0.1305], ["H", "4e", 0.0118, 0.0584, 0.318], ["H", "4e", 0.0577, 0.6995, 0.9955], ["H", "4e", 0.0583, 0.0788, 0.7943], ["H", "4e", 0.2197, 0.7175, 0.1868], ["H", "4e", 0.2608, 0.1561, 0.6718], ["H", "4e", 0.2448, 0.6492, 0.498], ["H", "4e", 0.3158, 0.507, 0.0253], ["H", "4e", 0.2743, 0.224, 0.3702], ["H", "4e", 0.3985, 0.1451, 0.0472], ["H", "4e", 0.4548, 0.6384, 0.0056], ["H", "4e", 0.4758, 0.1624, 0.8163], ["H", "4e", 0.4578, 0.6056, 0.3112], ["Mg", "4e", 0.2917, 0.5712, 0.7283], ["B", "4e", 0.2083, 0.7228, 0.0401], ["B", "4e", 0.3531, 0.2375, 0.7582]], "relaxed_in": "r²SCAN+rVV10", "starting_structure": "a calculated one from the Materials Project"}, "ground_state": {"method": "r²SCAN+rVV10", "program": "dft", "energy_above_hull_meV_per_atom": 13, "magnetic_order": "none"}, "notes_on_the_results": {"notes": ["By Löwdin's projections, B1's p orbital along the axis of Vzz holds 0.97 electrons, and the two across it 0.81 each on average; B2's p orbital along the axis of Vzz holds 0.69 electrons, and the two across it 0.93 each on average. These counts move charge from anions to cations, so they compare only between sites with like neighbours, and to about 0.03 electron. In our tests such counts followed large changes of a gradient, but not always those of about 10%.", "Where the asymmetry is near 1, Vzz's sign and axis say little."]}, "run_times": {"this_property": ["r²SCAN+rVV10 single point with electric field gradients (76 atoms, 72 k-points): 17 s on 16 vCPUs (AMD EPYC).", "r²SCAN+rVV10 single point (76 atoms, 72 k-points): 31 s on 16 vCPUs (AMD EPYC).", "Together these used 13 vCPU-minutes."]}}